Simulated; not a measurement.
{"formula": "GdYScSbO7", "space_group": "Imma", "property": "Mössbauer parameters", "of": {"nucleus": "155Gd"}, "method": {"name": "r²SCAN", "program": "dft", "known_error": "In our tests its isomer shifts missed 17 measured ones by 0.02 mm/s on average, of a range of 0.7."}, "notes": ["The parameters are for atoms at rest. Velocities are for the γ ray of 86.5 keV. The coupling is eQVzz, for the ground level's tabulated quadrupole moment Q of +1270 mb (Stone, IAEA, INDC(NDS)-0833, 2021).", "The isomer shift is against a source in SmPd₃, from the density at the nucleus by a straight line that is fitted to the measured shifts of 17 sites. Thirteen of those sites are in closely related silicides, and none is in an oxide. In our tests on three metals, Vzz was 0.4 to 1.6 times the measured one.", "Spin–orbit coupling is left out, which can move the gradients at and beside Gd and Sb. In our tests it moved some heavy elements' by next to nothing, and Bi's in Bi₂Se₃ by over half.", "The gradients are those of the magnetic state, whose order, uneven filling of the orbitals or slight distortion can give a site a gradient or an asymmetry that the structure's symmetry forbids.", "Where the asymmetry is near 1, the signs and Vzz's axis say little.", "The remaining notes are on the crystal's structure and ground state.", "The gap in r²SCAN is typically 20 to 30% too narrow, by our tests.", "r²SCAN can choose the wrong magnetic order, or give one to a crystal that really has none."], "values": {"sites": {"Gd": {"isomer_shift_mm_per_s": 0.59, "quadrupole_coupling_mm_per_s": 6.65, "Vzz_1e21_V_per_m2": 15.1, "asymmetry": 0.99}}}, "structure": {"cell": {"a": 7.308, "b": 7.404, "c": 10.357}, "sites": [["Gd", "4a", 0, 0, 0], ["Y", "4c", 0.25, 0.25, 0.25], ["Sc", "4d", 0.25, 0.25, 0.75], ["Sb", "4b", 0, 0, 0.5], ["O", "4e", 0, 0.25, 0.1322], ["O", "4e", 0, 0.25, 0.4292], ["O", "4e", 0, 0.25, 0.8478], ["O", "16j", 0.1991, 0.0292, 0.6259]], "relaxed_in": "r²SCAN", "starting_structure": "a calculated one from the Materials Project"}, "ground_state": {"method": "r²SCAN", "program": "dft", "energy_above_hull_meV_per_atom": 0, "magnetic_order": "antiferromagnetic"}, "notes_on_the_results": {"notes": ["At Gd the asymmetry is so near 1 that the quadrupole coupling and Vzz have no sign.", "No hyperfine field is given, since in our tests at Eu and Gd its contact part was 3 to 8 times the whole measured field."]}, "run_times": {"this_property": ["r²SCAN single point with electric field gradients (22 atoms, 5×5×5 k-mesh, spin-polarised): 49 s on 16 vCPUs (Intel Xeon)."]}}